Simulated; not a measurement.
{"formula": "Ba3Zn8Al3", "space_group": "Immm", "property": "orbital make-up of the electronic states", "method": {"name": "r²SCAN, with Löwdin's projections of the states", "program": "our DFT code", "known_error": "In our tests on 61 crystals, our DFT code and VASP agreed within 0.05 eV on a centre and 1 point on a share nine times in ten, but another choice of orbitals often changes a share by 10 to 60% of itself, and typically moves a centre by 0.1 eV, or by 0.3 for an early metal's d and 0.7 for a metal's p."}, "notes": ["Our DFT code projects the states on free atoms' orbitals, made orthogonal by Löwdin's method, and our own script averages over energy, so counts and shares are approximate.", "A shell's centre is the mean energy of the middle 80% of its filled states, over all its element's atoms, and its marks are the means around their 10% and 90% points. Its count includes its share of the bonds, so a formally empty shell has one too.", "In our tests against measurement (in arXiv:1505.05245 and arXiv:2007.11150), r²SCAN put the d states of Zn and Cd 1.6 to 3.2 eV too high.", "Energies are from the Fermi level, and states are counted down to −17 eV. A shell may have gaps between its marks, so its centre is a mean and needn't be a level. Weight in a distant band can pull a mark far out, and the centre too.", "Densities of states are of both spins, and are converged to about 5%, except beside narrow peaks and in dips. Those at the Fermi level are averaged over about 0.1 eV, so beside a steep edge they take in its tail.", "The rest of the states lies in shells that aren't named, such as most elements' outer s, or in no orbital, as between the atoms. Most metals' empty p shells aren't projected on, so their neighbours' counts and shares take in part of that weight.", "The empty d shell of Ba is projected on for the shares, and not for the counts.", "The d shell of Ba is wide enough to take in part of the neighbours' states, so its weight at the Fermi level can be too high.", "These states are calculated without spin–orbit coupling, which would split Ba 5p."], "structure": {"cell": {"a": 4.328, "b": 11.278, "c": 12.905}, "sites": [["Ba", "2a", 0, 0, 0], ["Ba", "4i", 0, 0, 0.2824], ["Zn", "8l", 0, 0.2941, 0.1164], ["Zn", "8l", 0, 0.3059, 0.3218], ["Al", "2d", 0.5, 0, 0.5], ["Al", "4h", 0, 0.1864, 0.5]], "relaxed_in": "r²SCAN", "starting_structure": "a calculated one from the Alexandria database"}, "values": {"filled_shells": {"Ba 5p": {"electrons_per_atom": 6.0, "centre_eV": -13.72, "lower_mark_eV": -14.5, "upper_mark_eV": -13.1}, "Zn 3d": {"electrons_per_atom": 10.0, "centre_eV": -7.47, "lower_mark_eV": -7.9, "upper_mark_eV": -7.1}, "Al 3p": {"electrons_per_atom": 3.1, "centre_eV": -2.93, "lower_mark_eV": -7.3, "upper_mark_eV": -0.6}}, "states_at_the_fermi_level_per_eV_per_atom": 0.46, "mean_states_per_eV_per_atom_in_ranges_from_the_fermi_level": {"−1.5 to 0 eV": 0.47, "−0.3 to 0 eV": 0.53, "0 to 0.3 eV": 0.41, "0 to 1.5 eV": 0.4}, "shares_at_the_fermi_level_percent": {"Ba 5d": 45, "Al 3p": 16, "Zn 3d": 1, "the rest": 38}, "states_at_the_fermi_level_per_eV_per_atom_of_its_element": {"Ba 5d": 0.95, "Zn 3d": 0.008, "Al 3p": 0.34}}, "ground_state": {"method": "r²SCAN", "program": "our DFT code", "energy_above_hull_meV_per_atom": 80, "magnetic_order": "none"}, "notes_on_the_results": {"notes": ["Within 1.5 eV of the Fermi level the density of states, per eV and atom and averaged over about 0.1 eV, is highest (0.67) at +1.35 eV. Within 1.5 eV of the Fermi level it is lowest (0.24) at +1.00 eV."]}, "run_times": {"this_property": ["Our DFT code, r²SCAN single point with density of states, 2 runs (14 atoms, 9×9×9 k-mesh, 16×16×16 k-mesh for the density of states): 2.7 to 3.3 min each on 16 vCPUs (Intel Xeon).", "Of these, the runs added for the analysis of the shells (methods run: r²SCAN) used 53 vCPU-minutes.", "Of these, the runs added for the analysis of the Fermi level (methods run: r²SCAN) used 44 vCPU-minutes.", "A calculation may also rest on runs that weren't added for it."]}}